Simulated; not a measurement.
{"formula": "BAsO3", "space_group": "P2_1/c", "property": "infrared spectrum", "method": {"name": "r²SCAN+rVV10, from the harmonic vibrations at Γ and the Born charges, with the response to a field in r²SCAN", "program": "dft", "known_error": "In our tests of r²SCAN on 200 measured infrared and Raman lines of 41 crystals, half of the frequencies were within 1.6% and nine in ten within 7%, soft ones worst, but no intensity was compared with a measurement."}, "notes": ["By symmetry, the optical modes are 15Ag + 15Bg, seen in Raman spectra alone; and 14Au + 13Bu, seen in infrared spectra alone.", "Only a few kinds of bond are examined in naming a mode's motion, so it may also stretch others.", "The lines are at their harmonic, transverse frequencies. Stability away from Γ wasn't calculated. Intensities are areas, averaged over directions and for a mole of the formula as it's written. A relative one has the largest as 100, and is null where symmetry forbids the line. Brackets give the direction of the field that is absorbed. Only the main shares of the kinetic energy are given.", "The remaining notes are on the crystal's structure and ground state.", "The gap in r²SCAN+rVV10 is typically 20 to 30% too narrow, by our tests."], "values": {"infrared_active_lines": 27, "strongest_line_cm-1": 1231, "its_intensity_km_per_mol": 1313, "total_intensity_km_per_mol": 4626, "highest_polar_longitudinal_frequency_cm-1": 1414, "lines": [{"frequency_cm-1": 81, "symmetry": "Bg", "relative_intensity": null, "raman_active": true, "kinetic_energy": "As 53%, O 44%"}, {"frequency_cm-1": 89, "symmetry": "Au (∥ b)", "relative_intensity": 0, "raman_active": false, "kinetic_energy": "As 61%, O 37%"}, {"frequency_cm-1": 98, "symmetry": "Ag", "relative_intensity": null, "raman_active": true, "kinetic_energy": "As 70%, O 25%"}, {"frequency_cm-1": 106, "symmetry": "Ag", "relative_intensity": null, "raman_active": true, "kinetic_energy": "O 55%, As 41%"}, {"frequency_cm-1": 108, "symmetry": "Bg", "relative_intensity": null, "raman_active": true, "kinetic_energy": "As 53%, O 40%"}, {"frequency_cm-1": 122, "symmetry": "Bu (⊥ b)", "relative_intensity": 1, "raman_active": false, "kinetic_energy": "O 52%, As 39%"}, {"frequency_cm-1": 148, "symmetry": "Au (∥ b)", "relative_intensity": 0, "raman_active": false, "kinetic_energy": "O 74%, As 24%", "motion": "turns BO₃ groups"}, {"frequency_cm-1": 151, "symmetry": "Ag", "relative_intensity": null, "raman_active": true, "kinetic_energy": "O 64%, As 22%", "motion": "shifts BO₃ groups"}, {"frequency_cm-1": 172, "symmetry": "Bu (⊥ b)", "relative_intensity": 3, "raman_active": false, "kinetic_energy": "O 80%, As 18%", "motion": "turns BO₃ groups"}, {"frequency_cm-1": 174, "symmetry": "Bg", "relative_intensity": null, "raman_active": true, "kinetic_energy": "O 77%, As 16%"}, {"frequency_cm-1": 201, "symmetry": "Au (∥ b)", "relative_intensity": 0, "raman_active": false, "kinetic_energy": "O 87%"}, {"frequency_cm-1": 206, "symmetry": "Ag", "relative_intensity": null, "raman_active": true, "kinetic_energy": "As 78%, O 19%"}, {"frequency_cm-1": 209, "symmetry": "Bg", "relative_intensity": null, "raman_active": true, "kinetic_energy": "As 60%, O 39%"}, {"frequency_cm-1": 211, "symmetry": "Ag", "relative_intensity": null, "raman_active": true, "kinetic_energy": "O 86%", "motion": "turns BO₃ groups"}, {"frequency_cm-1": 241, "symmetry": "Au (∥ b)", "relative_intensity": 0, "raman_active": false, "kinetic_energy": "O 62%, As 34%"}, {"frequency_cm-1": 246, "symmetry": "Bu (⊥ b)", "relative_intensity": 0, "raman_active": false, "kinetic_energy": "O 87%"}, {"frequency_cm-1": 247, "symmetry": "Bg", "relative_intensity": null, "raman_active": true, "kinetic_energy": "O 65%, As 28%"}, {"frequency_cm-1": 264, "symmetry": "Bg", "relative_intensity": null, "raman_active": true, "kinetic_energy": "O 79%"}, {"frequency_cm-1": 276, "symmetry": "Au (∥ b)", "relative_intensity": 0, "raman_active": false, "kinetic_energy": "O 51%, As 45%"}, {"frequency_cm-1": 276, "symmetry": "Bu (⊥ b)", "relative_intensity": 4, "raman_active": false, "kinetic_energy": "As 50%, O 45%"}, {"frequency_cm-1": 296, "symmetry": "Ag", "relative_intensity": null, "raman_active": true, "kinetic_energy": "O 83%", "motion": "shifts BO₃ groups"}, {"frequency_cm-1": 299, "symmetry": "Bu (⊥ b)", "relative_intensity": 0, "raman_active": false, "kinetic_energy": "O 79%, As 21%", "motion": "turns BO₃ groups"}, {"frequency_cm-1": 315, "symmetry": "Bg", "relative_intensity": null, "raman_active": true, "kinetic_energy": "O 59%, As 32%"}, {"frequency_cm-1": 318, "symmetry": "Au (∥ b)", "relative_intensity": 5, "raman_active": false, "kinetic_energy": "O 60%, As 24%, B 16%", "motion": "shifts BO₃ groups"}, {"frequency_cm-1": 350, "symmetry": "Ag", "relative_intensity": null, "raman_active": true, "kinetic_energy": "O 75%, As 19%"}, {"frequency_cm-1": 446, "symmetry": "Bu (⊥ b)", "relative_intensity": 17, "raman_active": false, "kinetic_energy": "O 67%, As 21%"}, {"frequency_cm-1": 447, "symmetry": "Au (∥ b)", "relative_intensity": 2, "raman_active": false, "kinetic_energy": "O 66%, As 26%", "motion": "stretches As–O"}, {"frequency_cm-1": 456, "symmetry": "Ag", "relative_intensity": null, "raman_active": true, "kinetic_energy": "O 69%, As 24%"}, {"frequency_cm-1": 461, "symmetry": "Bg", "relative_intensity": null, "raman_active": true, "kinetic_energy": "O 73%, As 18%"}, {"frequency_cm-1": 507, "symmetry": "Ag", "relative_intensity": null, "raman_active": true, "kinetic_energy": "O 83%, As 16%", "motion": "stretches As–O"}, {"frequency_cm-1": 520, "symmetry": "Bu (⊥ b)", "relative_intensity": 32, "raman_active": false, "kinetic_energy": "O 74%, As 22%", "motion": "stretches As–O"}, {"frequency_cm-1": 530, "symmetry": "Au (∥ b)", "relative_intensity": 0, "raman_active": false, "kinetic_energy": "O 96%", "motion": "bends BO₃ groups"}, {"frequency_cm-1": 540, "symmetry": "Bg", "relative_intensity": null, "raman_active": true, "kinetic_energy": "O 91%"}, {"frequency_cm-1": 579, "symmetry": "Bu (⊥ b)", "relative_intensity": 1, "raman_active": false, "kinetic_energy": "O 81%, B 15%", "motion": "bends BO₃ groups"}, {"frequency_cm-1": 584, "symmetry": "Ag", "relative_intensity": null, "raman_active": true, "kinetic_energy": "O 80%", "motion": "bends BO₃ groups"}, {"frequency_cm-1": 606, "symmetry": "Au (∥ b)", "relative_intensity": 12, "raman_active": false, "kinetic_energy": "O 65%, As 19%, B 16%", "motion": "stretches As–O"}, {"frequency_cm-1": 608, "symmetry": "Bg", "relative_intensity": null, "raman_active": true, "kinetic_energy": "O 64%, B 24%", "motion": "bends BO₃ groups"}, {"frequency_cm-1": 679, "symmetry": "Bu (⊥ b)", "relative_intensity": 12, "raman_active": false, "kinetic_energy": "B 69%, O 31%", "motion": "bends BO₃ groups"}, {"frequency_cm-1": 681, "symmetry": "Bg", "relative_intensity": null, "raman_active": true, "kinetic_energy": "O 49%, B 49%", "motion": "bends BO₃ groups"}, {"frequency_cm-1": 685, "symmetry": "Ag", "relative_intensity": null, "raman_active": true, "kinetic_energy": "B 63%, O 36%", "motion": "bends BO₃ groups"}, {"frequency_cm-1": 687, "symmetry": "Au (∥ b)", "relative_intensity": 1, "raman_active": false, "kinetic_energy": "B 70%, O 29%", "motion": "bends BO₃ groups"}, {"frequency_cm-1": 712, "symmetry": "Ag", "relative_intensity": null, "raman_active": true, "kinetic_energy": "O 76%, B 19%", "motion": "bends BO₃ groups"}, {"frequency_cm-1": 715, "symmetry": "Au (∥ b)", "relative_intensity": 3, "raman_active": false, "kinetic_energy": "O 85%", "motion": "bends BO₃ groups"}, {"frequency_cm-1": 745, "symmetry": "Bg", "relative_intensity": null, "raman_active": true, "kinetic_energy": "O 67%, B 27%", "motion": "bends BO₃ groups"}, {"frequency_cm-1": 748, "symmetry": "Bu (⊥ b)", "relative_intensity": 3, "raman_active": false, "kinetic_energy": "O 80%, B 15%", "motion": "bends BO₃ groups"}, {"frequency_cm-1": 993, "symmetry": "Bu (⊥ b)", "relative_intensity": 8, "raman_active": false, "kinetic_energy": "O 98%", "motion": "stretches B–O symmetrically"}, {"frequency_cm-1": 1000, "symmetry": "Au (∥ b)", "relative_intensity": 0, "raman_active": false, "kinetic_energy": "O 98%", "motion": "stretches B–O symmetrically"}, {"frequency_cm-1": 1001, "symmetry": "Bg", "relative_intensity": null, "raman_active": true, "kinetic_energy": "O 97%", "motion": "stretches B–O symmetrically"}, {"frequency_cm-1": 1001, "symmetry": "Ag", "relative_intensity": null, "raman_active": true, "kinetic_energy": "O 98%", "motion": "stretches B–O symmetrically"}, {"frequency_cm-1": 1225, "symmetry": "Ag", "relative_intensity": null, "raman_active": true, "kinetic_energy": "B 75%, O 24%", "motion": "stretches B–O antisymmetrically"}, {"frequency_cm-1": 1225, "symmetry": "Au (∥ b)", "relative_intensity": 79, "raman_active": false, "kinetic_energy": "B 75%, O 25%", "motion": "stretches B–O antisymmetrically"}, {"frequency_cm-1": 1231, "symmetry": "Bu (⊥ b)", "relative_intensity": 100, "raman_active": false, "kinetic_energy": "B 76%, O 23%", "motion": "stretches B–O antisymmetrically"}, {"frequency_cm-1": 1246, "symmetry": "Bg", "relative_intensity": null, "raman_active": true, "kinetic_energy": "B 73%, O 27%", "motion": "stretches B–O antisymmetrically"}, {"frequency_cm-1": 1248, "symmetry": "Ag", "relative_intensity": null, "raman_active": true, "kinetic_energy": "B 74%, O 26%", "motion": "stretches B–O antisymmetrically"}, {"frequency_cm-1": 1302, "symmetry": "Bu (⊥ b)", "relative_intensity": 56, "raman_active": false, "kinetic_energy": "B 69%, O 31%", "motion": "stretches B–O antisymmetrically"}, {"frequency_cm-1": 1325, "symmetry": "Bg", "relative_intensity": null, "raman_active": true, "kinetic_energy": "B 71%, O 29%", "motion": "stretches B–O antisymmetrically"}, {"frequency_cm-1": 1338, "symmetry": "Au (∥ b)", "relative_intensity": 11, "raman_active": false, "kinetic_energy": "B 71%, O 29%", "motion": "stretches B–O antisymmetrically"}]}, "structure": {"cell": {"a": 6.453, "b": 4.891, "c": 8.257, "beta": 106.56}, "sites": [["B", "4e", 0.2085, 0.2431, 0.1276], ["As", "4e", 0.234, 0.6528, 0.3826], ["O", "4e", 0.0536, 0.0861, 0.1684], ["O", "4e", 0.2723, 0.4954, 0.1972], ["O", "4e", 0.31, 0.151, 0.0133]], "relaxed_in": "r²SCAN+rVV10", "starting_structure": "a calculated one from the Open Quantum Materials Database"}, "ground_state": {"method": "r²SCAN+rVV10", "program": "dft", "energy_above_hull_meV_per_atom": 44, "magnetic_order": "none"}, "notes_on_the_results": {"notes": ["The Born charges, as means over directions and each element's atoms, are 2.37 for B, 2.99 for As and −1.79 for O. A line's dipole needn't follow from the mean Born charges, since their principal values run from 0.67 to 3.51 for B and from −3.43 to −0.73 for O."]}, "run_times": {"this_property": ["r²SCAN+rVV10 finite-difference Γ-point phonons with their ground state (20 atoms, 36 k-points): 57 s on 16 vCPUs (AMD EPYC).", "r²SCAN DFPT permittivity and Born charges with their ground state (20 atoms, 36 k-points, further k-points of its own for the field's response): 13 s on 16 vCPUs (AMD EPYC).", "Together these used 19 vCPU-minutes."]}}